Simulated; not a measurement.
{"formula": "CeTh2N4", "space_group": "Pbam", "property": "orbital make-up of the electronic states", "method": {"name": "r²SCAN, with Löwdin's projections of the states", "program": "our DFT code", "known_error": "In our tests on 61 crystals, our DFT code and VASP agreed within 0.05 eV on a centre and 1 point on a share nine times in ten, but another choice of orbitals often changes a share by 10 to 60% of itself, and typically moves a centre by 0.1 eV, or by 0.3 for an early metal's d and 0.7 for a metal's p."}, "notes": ["Our DFT code projects the states on free atoms' orbitals, made orthogonal by Löwdin's method, and our own script averages over energy, so counts and shares are approximate.", "A shell's centre is the mean energy of the middle 80% of its filled states, over all its element's atoms, and its marks are the means around their 10% and 90% points. Its count includes its share of the bonds, so a formally empty shell has one too.", "What a shell has below the lowest energy that is counted, as in the 2s bands of N, O and F, is left out, so its count can be short.", "Energies are from the valence-band top, and states are counted down to −12 eV. A shell may have gaps between its marks, so its centre is a mean and needn't be a level. Weight in a distant band can pull a mark far out, and the centre too.", "The shares of the highest filled and the lowest empty state are means over any states that are degenerate with them. Those within 0.3 eV can differ, since a flatter band nearby can outweigh that state.", "In reality the 5f states of Th are much changed by spin–orbit coupling and by correlation, which are left out, so their figures are only a rough guide.", "The rest of the states lies in shells that aren't named, such as most elements' outer s, or in no orbital, as between the atoms. Most metals' empty p shells aren't projected on, so their neighbours' counts and shares take in part of that weight.", "The d shells of Ce and Th are wide enough to take in part of the neighbours' states, so their weight in the filled states can be too high.", "The f shell of Th is empty in the free atom, so its count is mixed in from other states, and its weight in the filled states depends much on the projection.", "r²SCAN puts the empty f levels of Th too low, so their share of the lowest empty states can be too high.", "These states are calculated without spin–orbit coupling, which would split Ce 4f, Th 5f and Th 6d.", "The remaining notes are on the crystal's structure and ground state.", "The gap in r²SCAN is typically 20 to 30% too narrow, by our tests.", "With spin–orbit coupling a gap in r²SCAN is usually too narrow, so it needn't be nearer the real one than the gap without."], "structure": {"cell": {"a": 6.051, "b": 10.517, "c": 3.622}, "sites": [["Ce", "2a", 0, 0, 0], ["Th", "4h", 0.0515, 0.3291, 0.5], ["N", "4g", 0.1751, 0.7956, 0], ["N", "4h", 0.2447, 0.529, 0.5]], "relaxed_in": "r²SCAN", "starting_structure": "a calculated one from the Alexandria database"}, "values": {"filled_shells": {"Ce 5d": {"electrons_per_atom": 1.7, "centre_eV": -2.39, "lower_mark_eV": -5.9, "upper_mark_eV": -1.1}, "Ce 4f": {"electrons_per_atom": 1.0, "centre_eV": -0.99, "lower_mark_eV": -2.4, "upper_mark_eV": -0.4}, "Th 6d": {"electrons_per_atom": 1.8, "centre_eV": -2.5, "lower_mark_eV": -7.0, "upper_mark_eV": -1.2}, "Th 5f": {"electrons_per_atom": 0.6, "centre_eV": -1.57, "lower_mark_eV": -4.3, "upper_mark_eV": -0.6}, "N 2p": {"electrons_per_atom": 3.9, "centre_eV": -1.81, "lower_mark_eV": -3.1, "upper_mark_eV": -0.6}}, "shares_within_0.3_eV_of_the_valence_band_top_percent": {"N 2p": 72, "Ce 4f": 10, "Th 5f": 5, "Th 6d": 3, "Ce 5d": 2, "the rest": 8}, "shares_within_0.3_eV_of_the_conduction_band_bottom_percent": {"Ce 4f": 87, "Th 6d": 7, "Th 5f": 3, "N 2p": 2, "Ce 5d": 1, "the rest": 1}, "shares_of_the_highest_filled_state_percent": {"N 2p": 74, "Ce 4f": 9, "Th 5f": 4, "Th 6d": 2, "Ce 5d": 1, "the rest": 10}, "shares_of_the_lowest_empty_state_percent": {"Th 6d": 57, "Th 5f": 14, "N 2p": 11, "Ce 5d": 7, "the rest": 11}}, "ground_state": {"method": "r²SCAN", "program": "our DFT code", "energy_above_hull_meV_per_atom": 14, "magnetic_order": "none"}, "run_times": {"this_property": ["Our DFT code, r²SCAN single point with density of states (14 atoms, 84 k-points, 810-point k-mesh for the density of states): 38 s on 16 vCPUs (Intel Xeon)."]}}